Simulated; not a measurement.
{"formula": "CsTa3O6(SeO3)2", "space_group": "P-3m1", "property": "relaxed structure and ground state", "method": {"name": "RPBE", "program": "dft", "in_general": "The crystal is relaxed with density functional theory in a plane-wave PAW code, using RPBE, a GGA functional, with spin. DFT starts from a learned potential's guess (PET-MAD or PET-OMat) where that lies near the starting structure, and from the starting structure too where the guess goes far. A few collinear magnetic orders are tried wherever a moment survives, and the relaxation keeps the starting symmetry unless such an order lowers it. All this is at 0 K, for perfectly ordered crystals, without zero-point energy, spin–orbit coupling, a Hubbard U or long-range dispersion forces."}, "structure": {"cell": {"a": 5.629, "c": 11.389}, "sites": [["Cs", "1a", 0, 0, 0], ["Ta", "1b", 0, 0, 0.5], ["Ta", "2d", "1/3", "2/3", 0.3125], ["Se", "2d", "1/3", "2/3", 0.7408], ["O", "6i", 0.1663, 0.8337, 0.3978], ["O", "6i", 0.4937, 0.5063, 0.8093]], "relaxed_in": "RPBE", "starting_structure": "a measured one from the Crystallography Open Database", "before_relaxation": {"space_group": "P-3m1", "cell": {"a": 5.515, "c": 10.571}, "sites": [["Cs", "1a", 0, 0, 0], ["Ta", "1b", 0, 0, 0.5], ["Ta", "2d", "1/3", "2/3", 0.3004], ["Se", "2d", "1/3", "2/3", 0.7527], ["O", "6i", 0.166, 0.834, 0.3913], ["O", "6i", 0.4934, 0.5066, 0.8253]]}}, "values": {"volume_Å3_per_atom": 17.36, "density_g_per_cm3": 5.45, "formation_energy_eV_per_atom": -2.01, "band_gap_eV": 2.62, "least_direct_gap_eV": 2.62, "magnetic_order": "none"}, "measured": ["Measured at an unlisted temperature: a = 5.515 Å and c = 10.571 Å (Cao et al., Inorganic Chemistry, 2015; COD 4343180). The relaxed volume is 12.2% larger. In the measured cell, the relaxed fractional coordinates put every atom within 0.17 Å of its measured place."], "notes_on_the_results": {"notes": ["Relaxed CsTa₃O₆(SeO₃)₂: space group P-3m1, 18 atoms in the primitive cell, 17.36 Å³ per atom, 5.45 g/cm³", "Neighbours: Cs has 12 O at 3.56 Å. Ta1 has 6 O at 2.00 Å [TaO₆ octahedron]. Ta2 has 6 O (3 at 1.90 and 3 at 2.18 Å) [TaO₆ octahedron, uneven bonds, angles 84 to 96°]. Se has 3 O at 1.75 Å [SeO₃ trigonal pyramid]. O1 has 2 Ta at 1.90 and 2.00 Å (175° apart). O2 has 1 Se at 1.75 Å, 1 Ta at 2.18 Å (Se–O–Ta 114°) and 2 Cs at 3.56 Å. The shortest Ta–Ta distance is 3.89 Å.", "Formation energy: −2.010 eV per atom, from bcc Cs (space group Im-3m), bcc Ta (space group Im-3m), trigonal Se (space group P3_121) and O₂ molecules.", "Magnetism: no moments survive from a start with parallel spins.", "Band gap (RPBE): 2.62 eV, direct, at Γ."]}, "run_times": {"this_calculation": ["RPBE single point (18 atoms, 48 k-points, spin-polarised): 11 s on 4 vCPUs (Intel Xeon).", "RPBE relaxation, 2 runs (18 atoms): 14 s (36 k-points, 5 steps) and 16 s (48 k-points, 8 steps) on 4 vCPUs (Intel Xeon).", "RPBE relaxation (18 atoms, 196 k-points, 2 steps): 7 s on 16 vCPUs (AMD EPYC).", "RPBE single point with band energies, 2 runs (18 atoms, 36 k-points): 5 s (bands at 3 k-points) and 12 s (bands at 51 k-points) on 4 vCPUs (Intel Xeon).", "Together these used 5.7 vCPU-minutes."]}}